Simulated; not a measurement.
{"material": "AlN with Lu on 8.33% of the cation sites, as a (0001) film at +1% biaxial strain", "series": ["AlN with 4 X on cation sites, in a cell of 48 formula units, as a film at +1% strain: the element X changes", "AlN with 4 Lu on cation sites, in a cell of 48 formula units, as a film: the strain changes", "AlN with n Lu on cation sites, in a cell of 48 formula units, as a film at +1% strain: the number n changes"], "method": "Plane-wave PAW DFT in our DFT code, with static nuclei, in a neutral periodic cell of 48 formula units, Al44Lu4N48. Structures were searched with the learned potential PET-MAD, which also proposed the steps, and relaxed on r²SCAN+rVV10's forces at the k-point (¼, ¼, ¼). Values in r²SCAN, PBEsol and LDA are each relaxed again in that functional, on its own lattice, and HSE06's are single points on the r²SCAN+rVV10 structures. Energies, gaps and charges are taken on four k-points that include Γ, after a search for lower electronic states, which also tries spin in the main method, and in the others if the gap is narrow. A gap is between the last filled and the first empty level there, a defect's included. The smooth cutoff is centred at 570 eV, or 510 eV in HSE06. The film is a bulk cell with no surfaces, whose plane is held at this strain from the same composition's stress-free wurtzite phase (positive is tensile). Its height is free. The cations are in one fixed quasi-random arrangement. Coordinations are Hoppe's effective ones, with their weighted bond lengths. The dopants' and vacancies' sites aren't searched again in the reversed state, so it can differ in energy. Uniform reversal is a climbing elastic band on which the columns of atoms along c are held in step. The atoms are otherwise free. A barrier is its top over the starting state. That top wasn't tested for a second unstable direction, so a lower way may lie beside it. The polarisation is half the charge that a reversal moves along c, by Berry phases. Those phases, and the images' and the reversed state's energies, are at (¼, ¼, ¼). The steepest slope is the field along c at which the band's own path would run downhill throughout. Nothing is relaxed in a field, so it only estimates the intrinsic coercive field. Real films switch by nuclei and moving walls, at lower fields. The free path holds no atoms, and its barrier depends on the cell's size. It was searched with PET-MAD, on which its way between the saddles rests. The other methods have only the saddle that is highest in the main one.", "known_errors": ["The checks against measurements give mean differences, for r²SCAN+rVV10 unless another method is named. Our marks were set beforehand. A value's is in brackets, and changes between compositions or stresses have to be within 50% of their size, with 80% going the right way.", "The polarisation, against the remanent one of AlScN, AlBN, AlYN, AlGdN, GaScN and ZnMgO films: 7% off on 15 values (mark 10%); the changes are 37% off; 6 of 6 go the right way. This met our marks.", "The steepest slope of a uniform reversal's energy against its polarisation, in stress-free cells, against alloy films' coercive fields: 4.0 times as large on 9 values (mark 50%). This missed our marks. In clamped AlScN it's 6 times. Films switch by nuclei and moving walls.", "That slope's relative changes, against those of coercive fields: the changes are 39% off; 12 of 14 go the right way. This met our marks.", "Barriers have no measured values. Other dopants weren't checked, nor the effects of vacancies.", "VASP's r²SCAN+rVV10 differs by 1% on 6 barriers (of 228 meV per formula unit on average).", "In undoped crystals, on 24 barriers (of 409 meV per formula unit on average), the differences from the RPA are 3% for r²SCAN+rVV10, 4% for r²SCAN, 8% for PBEsol, 4% for LDA and 2% for HSE06.", "The free path is searched twice, the second time harder, and the lower sound one is kept. ", "Our DFT code warns that the Berry phases' mesh is coarse, but 2×2×4 k-points changed 7 polarisations by 0.2% at most.", "Another quasi-random arrangement of the dopants changed 12 uniform barriers by 4% on average, and 19 meV per formula unit at most."], "starting_state": {"r²SCAN+rVV10": {"a_A": 3.188, "c_A": 4.973, "c_over_a": 1.56, "mean_u": 0.3875, "least_and_most_buckling_of_a_column_A": [0.42, 0.61], "volume_per_cation_site_A3": 21.88, "by_element": {"Al": {"coordination": 4.0, "bond_A": 1.906, "bader_charge_e": 2.5}, "Lu": {"coordination": 4.0, "bond_A": 2.149, "bader_charge_e": 1.94}, "N": {"coordination": 3.9, "bond_A": 1.914, "bader_charge_e": -2.45}}, "mean_stress_in_the_plane_GPa": 4.1}, "gap_eV": {"r²SCAN+rVV10": 4.32, "HSE06": 5.07}}, "uniform_reversal": {"by the layered hexagonal structure": {"motion": "Each buckled layer flattens, and buckles the other way.", "barrier_meV_per_formula_unit": {"r²SCAN+rVV10": 328.3, "r²SCAN": 335.0, "PBEsol": 290.3, "LDA": 293.9, "HSE06": 330.7}, "polarisation_uC_per_cm2": {"r²SCAN+rVV10": 123.1, "r²SCAN": 123.0, "PBEsol": 121.8, "LDA": 123.6}, "steepest_slope_as_a_field_there_and_back_MV_per_cm": {"r²SCAN+rVV10": [31.5, 31.5], "r²SCAN": [31.8, 31.7], "PBEsol": [28.3, 28.1], "LDA": [29.2, 29.2]}, "reversed_state's_energy_meV_per_formula_unit": {"r²SCAN+rVV10": 0.3, "r²SCAN": 0.3, "PBEsol": 0.2, "LDA": 0.2}, "r²SCAN+rVV10": {"anions'_mean_travel_against_the_cations_A": 1.119, "effective_charge_of_an_anion_over_that_travel_e": -3.01, "images": {"charge_switched_uC_per_cm2": [0.0, 8.1, 19.8, 36.5, 59.4, 89.5, 123.1, 156.7, 186.7, 209.7, 226.4, 238.0, 246.2], "energy_meV_per_formula_unit": [0.0, 17.2, 64.5, 135.2, 218.8, 296.7, 328.3, 296.8, 219.1, 135.2, 64.8, 17.5, 0.3], "largest_force_left_eV_per_A": 0.05}}, "top": {"r²SCAN+rVV10": {"a_A": 3.188, "c_A": 4.42, "c_over_a": 1.387, "mean_u": 0.5, "least_and_most_buckling_of_a_column_A": [-0.01, 0.0], "volume_per_cation_site_A3": 19.45, "by_element": {"Al": {"coordination": 3.7, "bond_A": 1.855, "bader_charge_e": 2.52}, "Lu": {"coordination": 4.6, "bond_A": 2.11, "bader_charge_e": 1.9}, "N": {"coordination": 3.6, "bond_A": 1.864, "bader_charge_e": -2.47}}, "mean_stress_in_the_plane_GPa": -25.0}, "gap_eV": {"r²SCAN+rVV10": 3.31, "HSE06": 4.07}}}}, "lowest_free_path_found": {"search": "PET-MAD relaxed 10 paths, towards 1 reversed state. The one that was kept, by its r²SCAN+rVV10 top, began as the route by the layered hexagonal structure, taken by single columns. It has 22 high summits in PET-MAD, of which r²SCAN+rVV10 refined 1.", "barrier_meV_per_formula_unit": {"r²SCAN+rVV10": 77.0, "r²SCAN": 73.6, "PBEsol": 75.1, "LDA": 78.3, "HSE06": 73.5}, "r²SCAN+rVV10": {"barrier_eV_per_cell": 3.7, "barrier_over_the_lowest_uniform_one": 0.23, "columns_at_the_top": {"under a fifth of the way": 10, "on their way": 1, "over four fifths of the way": 13}}, "top": {"r²SCAN+rVV10": {"a_A": 3.188, "c_A": 5.04, "c_over_a": 1.581, "mean_u": 0.514, "least_and_most_buckling_of_a_column_A": [-0.63, 0.63], "volume_per_cation_site_A3": 22.18, "by_element": {"Al": {"coordination": 3.9, "bond_A": 1.898, "bader_charge_e": 2.5}, "Lu": {"coordination": 4.1, "bond_A": 2.155, "bader_charge_e": 1.95}, "N": {"coordination": 3.8, "bond_A": 1.906, "bader_charge_e": -2.45}}, "mean_stress_in_the_plane_GPa": 2.8}, "gap_eV": {"r²SCAN+rVV10": 3.91, "HSE06": 4.62}}}, "changes": {"from": "AlN with Lu on 8.33% of the cation sites, as a (0001) film at 0% biaxial strain", "the barrier to uniform reversal by the layered hexagonal structure, in meV per formula unit": {"r²SCAN+rVV10": -73.7, "r²SCAN": -72.2, "PBEsol": -71.7, "LDA": -75.0, "HSE06": -72.4, "methods_agree_on_the_sign": "yes"}, "the barrier on the lowest free path found, in meV per formula unit": {"r²SCAN+rVV10": -1.4, "r²SCAN": -1.4, "PBEsol": -1.5, "LDA": -1.6, "HSE06": -0.8, "methods_agree_on_the_sign": "too close to tell"}, "the polarisation that reverses by the layered hexagonal structure, in μC/cm²": {"r²SCAN+rVV10": -5.1, "r²SCAN": -5.0, "PBEsol": -5.3, "LDA": -5.5, "methods_agree_on_the_sign": "yes"}}, "r²SCAN+rVV10_structure_at_the_top_by_the_layered_hexagonal_structure": {"cell_A": [[9.564, 0.0, 0.0], [0.0, 11.043, 0.0], [0.0, 0.0, 8.84]], "fractional_positions": {"Al": "0.9993 0.0022 0.9724; 0.1651 0.2508 0.9726; 0.0017 0.1673 0.2182; 0.1623 0.4169 0.2137; 0.9936 0.0023 0.4714; 0.1608 0.2509 0.4707; 0.0000 0.1676 0.7254; 0.1605 0.4162 0.7284; 0.9983 0.4999 0.9708; 0.1632 0.7504 0.9705; 0.0029 0.6657 0.2183; 0.1617 0.9150 0.2145; 0.9926 0.4996 0.4728; 0.1584 0.7508 0.4734; 0.9998 0.6646 0.7258; 0.1603 0.9163 0.7291; 0.3308 0.9993 0.9720; 0.5014 0.2443 0.9784; 0.3297 0.1686 0.2132; 0.5010 0.4104 0.2174; 0.5058 0.2451 0.4649; 0.3293 0.1639 0.7307; 0.3309 0.5018 0.9732; 0.4992 0.7524 0.9647; 0.3289 0.6717 0.2116; 0.4997 0.9217 0.2134; 0.5038 0.7529 0.4806; 0.3289 0.6742 0.7310; 0.5030 0.9187 0.7304; 0.6694 0.9994 0.9713; 0.8341 0.2484 0.9733; 0.6696 0.1644 0.2183; 0.8373 0.4105 0.2182; 0.6741 0.9997 0.4727; 0.8341 0.2486 0.4702; 0.6715 0.1605 0.7253; 0.8387 0.4138 0.7257; 0.6712 0.4984 0.9722; 0.8369 0.7523 0.9665; 0.8374 0.9212 0.2189; 0.6754 0.4979 0.4724; 0.8377 0.7527 0.4789; 0.6711 0.6703 0.7248; 0.8366 0.9180 0.7253", "Lu": "0.3313 0.9986 0.4717; 0.5025 0.4117 0.7251; 0.3299 0.5038 0.4675; 0.6675 0.6685 0.2221", "N": "0.0008 0.0043 0.2165; 0.1650 0.2514 0.2159; 0.9993 0.1655 0.4737; 0.1456 0.4105 0.4680; 0.9994 0.0031 0.7273; 0.1662 0.2508 0.7274; 0.9999 0.1677 0.9699; 0.1650 0.4170 0.9750; 0.9972 0.5010 0.2167; 0.1640 0.7494 0.2155; 0.9986 0.6627 0.4757; 0.1434 0.9099 0.4697; 0.9990 0.4994 0.7269; 0.1616 0.7525 0.7284; 0.9987 0.6653 0.9685; 0.1638 0.9166 0.9740; 0.3299 0.0015 0.2129; 0.5000 0.2438 0.2162; 0.3315 0.1858 0.4704; 0.5185 0.4083 0.4638; 0.3292 0.9966 0.7310; 0.5017 0.2261 0.7262; 0.3309 0.1666 0.9734; 0.4996 0.4144 0.9781; 0.3332 0.5018 0.2124; 0.4830 0.7612 0.2163; 0.3317 0.6904 0.4745; 0.5206 0.9122 0.4759; 0.3160 0.5096 0.7296; 0.5008 0.7508 0.7290; 0.3321 0.6692 0.9691; 0.5004 0.9195 0.9677; 0.6685 0.9986 0.2161; 0.8359 0.2462 0.2220; 0.6705 0.1632 0.4679; 0.8346 0.4129 0.4717; 0.6712 0.9972 0.7280; 0.8327 0.2486 0.7217; 0.6698 0.1653 0.9756; 0.8357 0.4129 0.9720; 0.6696 0.4823 0.2158; 0.8529 0.7606 0.2238; 0.6689 0.6653 0.4810; 0.8345 0.9174 0.4736; 0.6862 0.5078 0.7279; 0.8373 0.7532 0.7214; 0.6686 0.6683 0.9652; 0.8352 0.9170 0.9708"}}, "run_times": ["one route's r²SCAN+rVV10 relaxations and elastic bands in our DFT code, with starts and steps from PET-MAD (96 atoms): 665 s on 8 vCPUs (Intel Xeon).", "a search for paths with PET-MAD, and its r²SCAN+rVV10 saddles in our DFT code, 2 runs (96 atoms): 3,767 to 5,731 s each on 16 vCPUs (Intel Xeon).", "r²SCAN+rVV10 single points in our DFT code, with a search for lower electronic states and Bader charges (96 atoms): 314 s on 8 vCPUs (AMD EPYC).", "the phases, bands and saddle relaxed again in r²SCAN, in our DFT code, with steps from PET-MAD (96 atoms): 412 s on 8 vCPUs (Intel Xeon).", "r²SCAN single points in our DFT code, with a search for lower electronic states (96 atoms): 211 s on 8 vCPUs (Intel Xeon).", "the phases, bands and saddle relaxed again in PBEsol, in our DFT code, with steps from PET-MAD (96 atoms): 590 s on 8 vCPUs (AMD EPYC).", "PBEsol single points in our DFT code, with a search for lower electronic states (96 atoms): 60 s on 8 vCPUs (Intel Xeon).", "the phases, bands and saddle relaxed again in LDA, in our DFT code, with steps from PET-MAD (96 atoms): 443 s on 8 vCPUs (Intel Xeon).", "LDA single points in our DFT code, with a search for lower electronic states (96 atoms): 64 s on 8 vCPUs (Intel Xeon).", "HSE06 single points in our DFT code, with a search for lower electronic states (96 atoms): 24 s on one H100.", "r²SCAN+rVV10 single points in our DFT code, with a search for lower electronic states and Berry phases (96 atoms): 268 s on 8 vCPUs (Intel Xeon).", "r²SCAN single points in our DFT code, with a search for lower electronic states and Berry phases (96 atoms): 252 s on 8 vCPUs (Intel Xeon).", "PBEsol single points in our DFT code, with a search for lower electronic states and Berry phases (96 atoms): 422 s on 8 vCPUs (Intel Xeon).", "LDA single points in our DFT code, with a search for lower electronic states and Berry phases (96 atoms): 101 s on 8 vCPUs (Intel Xeon)."]}